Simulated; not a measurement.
{"formula": "Ti6RuRh5", "space_group": "Immm", "property": "Bader charges", "method": {"name": "r²SCAN, with Bader's analysis of the density", "program": "our DFT code", "known_error": "In our tests on over 100 crystals, our DFT code's and VASP's mean charges of an element differed by 0.01 e in the median, and by about 0.3 e at most, in perchlorates, where our DFT code's match a calculation with all the electrons."}, "notes": ["Sites are numbered by element in the order of the structure's list, and are given only where an element's atoms differ by 0.05 e or more.", "A Bader charge is not an oxidation state: in a salt it's usually smaller, and in an alloy it also counts how the atoms share the space.", "Our own script averages the atoms' charges, and gives any maximum of the density on a bond between two like atoms of a non-metal or metalloid to those atoms.", "Electrons between the atoms, as in an electride, count as an atom's unless the density has a maximum there."], "structure": {"cell": {"a": 4.392, "b": 6.011, "c": 13.377}, "sites": [["Ti", "4g", 0, 0.2529, 0], ["Ti", "8l", 0, 0.2463, 0.3369], ["Ru", "2b", 0, 0.5, 0.5], ["Rh", "2c", 0.5, 0.5, 0], ["Rh", "4i", 0, 0, 0.1631], ["Rh", "4j", 0.5, 0, 0.32]], "relaxed_in": "r²SCAN", "starting_structure": "a calculated one from the Alexandria database"}, "values": {"mean_charges_e": {"Ti": 1.45, "Ru": -1.41, "Rh": -1.45}, "charges_of_unlike_sites_e": {"Rh1": -1.58, "Rh2": -1.4, "Rh3": -1.44}, "mean_basin_volumes_Å3": {"Ti": 9.5, "Ru": 19.9, "Rh": 19.9}}, "ground_state": {"method": "r²SCAN", "program": "our DFT code", "energy_above_hull_meV_per_atom": 36, "magnetic_order": "none"}, "run_times": {"this_property": ["Our DFT code, r²SCAN single point with Bader charges (12 atoms, 480 k-points): 75 s on 4 vCPUs (Intel Xeon)."]}}